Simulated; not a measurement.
{"formula": "TlMo6S8", "space_group": "R-3", "property": "orbital make-up of the electronic states", "method": {"name": "r²SCAN, with Löwdin's projections of the states", "program": "our DFT code", "known_error": "In our tests on 61 crystals, our DFT code and VASP agreed within 0.05 eV on a centre and 1 point on a share nine times in ten, but another choice of orbitals often changes a share by 10 to 60% of itself, and typically moves a centre by 0.1 eV, or by 0.3 for an early metal's d and 0.7 for a metal's p."}, "notes": ["Our DFT code projects the states on free atoms' orbitals, made orthogonal by Löwdin's method, and our own script averages over energy, so counts and shares are approximate.", "A shell's centre is the mean energy of the middle 80% of its filled states, over all its element's atoms, and its marks are the means around their 10% and 90% points. Its count includes its share of the bonds, so a formally empty shell has one too.", "Energies are from the Fermi level, and states are counted down to −17 eV. A shell may have gaps between its marks, so its centre is a mean and needn't be a level. Weight in a distant band can pull a mark far out, and the centre too.", "Densities of states are of both spins, and are converged to about 5%, except beside narrow peaks and in dips. Those at the Fermi level are averaged over about 0.1 eV, so beside a steep edge they take in its tail.", "The rest of the states lies in shells that aren't named, such as most elements' outer s, or in no orbital, as between the atoms. Most metals' empty p shells aren't projected on, so their neighbours' counts and shares take in part of that weight.", "These states are calculated without spin–orbit coupling, which would split Tl 6p."], "structure": {"cell": {"a": 9.325, "c": 11.71}, "sites": [["Tl", "3a", 0, 0, 0], ["Mo", "18f", 0.0084, 0.1684, 0.4041], ["S", "6c", 0, 0, 0.2483], ["S", "18f", 0.018, 0.3719, 0.2494]], "relaxed_in": "r²SCAN", "starting_structure": "a calculated one from the Materials Project"}, "values": {"filled_shells": {"Tl 6s": {"electrons_per_atom": 1.9, "centre_eV": -4.48, "lower_mark_eV": -6.6, "upper_mark_eV": -1.3}, "Tl 6p": {"electrons_per_atom": 1.0, "centre_eV": null, "lower_mark_eV": null, "upper_mark_eV": -0.9}, "Mo 4d": {"electrons_per_atom": 5.1, "centre_eV": -2.69, "lower_mark_eV": -7.0, "upper_mark_eV": -0.5}, "S 3p": {"electrons_per_atom": 4.4, "centre_eV": -3.68, "lower_mark_eV": -5.7, "upper_mark_eV": -1.3}}, "states_at_the_fermi_level_per_eV_per_atom": 0.67, "mean_states_per_eV_per_atom_in_ranges_from_the_fermi_level": {"−1.5 to 0 eV": 0.68, "−0.3 to 0 eV": 0.65, "0 to 0.3 eV": 0.64, "0 to 1.5 eV": 0.13}, "shares_at_the_fermi_level_percent": {"Mo 4d": 67, "S 3p": 27, "Tl 6p": 2, "Tl 6s": 1, "the rest": 4}, "states_at_the_fermi_level_per_eV_per_atom_of_its_element": {"Tl 6s": 0.076, "Tl 6p": 0.16, "Mo 4d": 1.13, "S 3p": 0.34}}, "ground_state": {"method": "r²SCAN", "program": "our DFT code", "energy_above_hull_meV_per_atom": 35, "magnetic_order": "none"}, "notes_on_the_results": {"notes": ["Part of Tl 6p lies far down, among the s bands, which pull its lower mark down to −13.6 eV, and can pull its centre too, which comes out at −5.90 eV, so neither is given as a value.", "Within 1.5 eV of the Fermi level the density of states, per eV and atom and averaged over about 0.1 eV, is highest (0.91) at −0.85 eV. It stays above half of that from −2.33 to +0.23 eV, which reaches beyond those 1.5 eV. Unaveraged, it is under 0.002, as in a gap or a very light band, from about +0.37 to +1.67 eV."]}, "run_times": {"this_property": ["Our DFT code, r²SCAN single point with density of states, 2 runs (15 atoms, 10×10×10 k-mesh for the density of states, spin-polarised): 92 s (6×6×6 k-mesh) and 3.1 min (8×8×8 k-mesh) on 16 vCPUs (AMD EPYC)."]}}